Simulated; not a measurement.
{"formula": "C5H6Cl2HgI2N2", "space_group": "P-1", "property": "Bader charges", "method": {"name": "r²SCAN+rVV10, with Bader's analysis of the density", "program": "our DFT code", "known_error": "In our tests on over 100 crystals, our DFT code's and VASP's mean charges of an element differed by 0.01 e in the median, and by about 0.3 e at most, in perchlorates, where our DFT code's match a calculation with all the electrons."}, "notes": ["Sites are numbered by element in the order of the structure's list, and are given only where an element's atoms differ by 0.05 e or more.", "A Bader charge is not an oxidation state: in a salt it's usually smaller, and in an alloy it also counts how the atoms share the space.", "Our own script averages the atoms' charges, and gives any maximum of the density on a bond between two like atoms of a non-metal or metalloid to those atoms.", "The values leave out spin–orbit coupling.", "The remaining notes are on the crystal's structure and ground state.", "In a crystal of molecules, the gap in r²SCAN+rVV10 was typically 35 to 45% narrower than by G₀W₀ in our tests.", "With spin–orbit coupling a gap in r²SCAN+rVV10 is usually too narrow, so it needn't be nearer the real one than the gap without."], "values": {"mean_charges_e": {"Hg": 0.52, "C": 0.55, "N": -1.31, "H": 0.08, "I": -0.42, "Cl": -0.15}, "charges_of_unlike_sites_e": {"C1": 0.31, "C2": 0.6, "C3": 0.95, "C4": 0.61, "C5": 0.29}, "mean_basin_volumes_Å3": {"Hg": 25.4, "C": 8.8, "N": 11.4, "H": 6.6, "I": 50.6, "Cl": 29.5}}, "structure": {"cell": {"a": 6.959, "b": 8.599, "c": 11.004, "alpha": 66.56, "beta": 81.01, "gamma": 79.33}, "sites": [["Hg", "2i", 0.2407, 0.1464, 0.4935], ["C", "2i", 0.2105, 0.1233, 0.1808], ["C", "2i", 0.2536, 0.4325, 0.0694], ["C", "2i", 0.2608, 0.3168, 0.2896], ["C", "2i", 0.276, 0.558, 0.1099], ["C", "2i", 0.3091, 0.5739, 0.3278], ["N", "2i", 0.2447, 0.2848, 0.1814], ["N", "2i", 0.2806, 0.484, 0.2459], ["H", "2i", 0.0608, 0.134, 0.1575], ["H", "2i", 0.2011, 0.6881, 0.3084], ["H", "2i", 0.2317, 0.0246, 0.279], ["H", "2i", 0.2877, 0.4896, 0.4318], ["H", "2i", 0.3152, 0.091, 0.107], ["H", "2i", 0.4572, 0.6086, 0.3058], ["I", "2i", 0.2198, 0.1778, 0.7323], ["I", "2i", 0.2488, 0.7904, 0.5655], ["Cl", "2i", 0.2304, 0.4454, 0.9155], ["Cl", "2i", 0.2849, 0.7672, 0.0169]], "relaxed_in": "r²SCAN+rVV10", "starting_structure": "a measured one from the Crystallography Open Database"}, "ground_state": {"method": "r²SCAN+rVV10", "program": "our DFT code", "energy_above_hull_meV_per_atom": 312, "magnetic_order": "none"}, "run_times": {"this_property": ["Our DFT code, r²SCAN+rVV10 single point with Bader charges (36 atoms, 72 k-points): 30 s on 16 vCPUs (AMD EPYC)."]}}